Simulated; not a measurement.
{"formula": "Rh3Zn4", "space_group": "R-3", "property": "Bader charges", "method": {"name": "r²SCAN, with Bader's analysis of the density", "program": "our DFT code", "known_error": "In our tests on over 100 crystals, our DFT code's and VASP's mean charges of an element differed by 0.01 e in the median, and by about 0.3 e at most, in perchlorates, where our DFT code's match a calculation with all the electrons."}, "notes": ["Sites are numbered by element in the order of the structure's list, and are given only where an element's atoms differ by 0.05 e or more.", "A Bader charge is not an oxidation state: in a salt it's usually smaller, and in an alloy it also counts how the atoms share the space.", "Our own script averages the atoms' charges, and gives any maximum of the density on a bond between two like atoms of a non-metal or metalloid to those atoms.", "Electrons between the atoms, as in an electride, count as an atom's unless the density has a maximum there."], "structure": {"cell": {"a": 11.197, "c": 5.161}, "sites": [["Rh", "18f", 0.0478, 0.2312, 0.1812], ["Zn", "3a", 0, 0, 0], ["Zn", "3b", 0, 0, 0.5], ["Zn", "18f", 0.0502, 0.2472, 0.6759]], "relaxed_in": "r²SCAN", "starting_structure": "a calculated one from the Alexandria database"}, "values": {"mean_charges_e": {"Rh": -0.54, "Zn": 0.4}, "charges_of_unlike_sites_e": {"Zn1": 0.36, "Zn2": 0.31, "Zn3": 0.42}, "mean_basin_volumes_Å3": {"Rh": 16.5, "Zn": 11.0}}, "ground_state": {"method": "r²SCAN", "program": "our DFT code", "energy_above_hull_meV_per_atom": 0, "magnetic_order": "none"}, "run_times": {"this_property": ["Our DFT code, r²SCAN single point with Bader charges (14 atoms, 490 k-points): 17 s on 16 vCPUs (AMD EPYC)."]}}